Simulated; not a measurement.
{"material": "amorphous SiO₂/largely crystalline HfO₂ with an oxide layer of 50% Lu and 50% V", "family": "dipole layers between amorphous silica and largely crystalline hafnia", "design": {"dopant": "V", "codopant": "Lu", "share": 50}, "added_cations_1e14_per_cm2": {"Lu": 3.63, "V": 3.63}, "method": "Learned potentials made this structure. NEP89 quenched the two films, and PET-MAD relaxed them, and then, with every mass set to 25 u, melted the middle of the stack at 5000 K, held it at 3200 K for 4.5 ps, cooled it to 1400 K in 9 ps and then to 100 K, and relaxed it. r²SCAN at 500 eV (PAW, Γ point, dipole correction) then relaxed it for up to 12 steps, towards 0.12 eV/Å. Atoms tagged 0 stayed where the potentials put them, and those tagged 2 moved as one body. The undoped stacks' and crystalline oxides' values were calculated beforehand in the DFT code, with the same PAW files. A threshold shift is the vacuum step of a blank, which is the same stack with a layer of HfO₂, less this stack's.", "check_against_measurements": "This method missed its check: for six elements, differences between mean shifts were 0.32 V off, where 0.25 was allowed and predicting no change gives 0.44. That supports a large change's direction, and not its size. The other quantities are unchecked. No measured shift was compared for Lu. No measured shift was compared for V.", "limits": "There is no silicon channel, gate metal or fixed charge, and the layer was put at the interface by hand. The potentials have no explicit long-range electrostatics. PET-MAD's energies favour large dipoles more than r²SCAN's do, so it probably exaggerates differences between layers. The slab's free faces can set its gap. The melt's height is fixed by an assumed volume for each oxide, which the added thickness mostly repeats.", "note": "This is one small glass. Its step scatters from glass to glass by 0.6 to 1.2 V, depending on the layer, so only the mean of many is a prediction. A state's shares are as the DFT code divides it among the atoms, and another division would give other shares.", "zero_of_the_shifts": "The blank only adds HfO₂ to HfO₂, which should shift nothing, yet its vacuum step lies 0.26 ± 0.05 V from that of the stack with no layer, for an unknown cause. So the zero of these shifts is unsure by about that much, and those from the blank were mostly more negative than the measured ones. This layer's mean shift is negative from the blank and positive from the stack with no layer, so the calculation doesn't show which way it moves a threshold.", "threshold_shift_of_all_cells_V": {"mean": -0.132, "standard_error": 0.076, "cells": 128, "mean_from_the_stack_with_no_layer": 0.132}, "r2SCAN": {"vacuum_step_hafnia_less_silica_eV": -0.705, "slab_gap_eV": 2.128, "highest_filled_state_shares": {"Si": 0.0, "O": 0.96, "Hf": 0.04, "V": 0.0, "Lu": 0.0}, "lowest_empty_state_shares": {"Si": 0.0, "O": 0.24, "Hf": 0.04, "V": 0.71, "Lu": 0.01}, "threshold_shift_V": -1.437, "largest_force_left_eV_per_angstrom": 0.076, "dopants": {"Lu": {"effective_coordination_number": 5.28, "oxygen_bond_angstrom": 2.192, "share_of_its_oxygens_on_Si": 0.55, "share_of_its_oxygens_on_Hf": 0.59}, "V": {"effective_coordination_number": 3.99, "oxygen_bond_angstrom": 1.72, "share_of_its_oxygens_on_Si": 0.12, "share_of_its_oxygens_on_Hf": 0.71}}, "Si_O_Si_bridges": 41, "oxygens_on_one_Si": 14, "O_O_bonds": 0}, "structure_from_the_learned_potentials": {"cell_angstrom": [10.5, 10.5, 30.0], "elements": "Si Si O O O Si O Si Si O O Si O O Si O O O O O O Si O O Si Si Si Si O O O Si O O O O Si O Si O O O O O Si O O O Si O O Si O Si O O Si O O O Si O Si O O O O O Si O Si O Hf O Hf O O O O O O O O O Hf Hf Hf Hf O O O O O O O Hf Hf Hf O O O O O Hf Hf O O O O Hf O Hf O O O Hf O Hf Hf O Hf O O Hf O O O O Hf Hf Hf O Hf O O O O O Hf O Hf O O O V O Lu Lu O O V O Lu V Lu O O O V O O O O O O O O O", "tags": "110100111011100001001011010000100110001000000011011111000101111100111011111111111121212121222112112221222221222212122122121212212121112121111222111111111111111111111111", "positions_angstrom": [[0.013, 3.869, 12.707], [5.53, 7.973, 10.18], [6.332, 1.3, 5.368], [4.004, 4.639, 12.025], [5.314, 8.679, 8.575], [4.929, 1.329, 6.222], [5.175, 2.492, 11.342], [7.566, 5.349, 9.837], [0.754, 9.525, 11.018], [9.841, 3.925, 7.095], [6.502, 4.864, 10.928], [10.164, 9.576, 13.798], [0.125, 2.65, 11.672], [1.359, 10.039, 5.615], [8.41, 9.022, 7.562], [3.289, 8.158, 5.795], [5.456, 6.79, 6.591], [8.855, 6.349, 10.09], [3.045, 9.826, 7.808], [9.927, 9.384, 7.133], [4.623, 6.626, 10.125], [8.284, 3.799, 7.557], [2.582, 2.167, 10.635], [2.167, 8.916, 10.682], [10.483, 0.13, 6.26], [7.783, 4.72, 13.788], [7.74, 1.018, 6.142], [6.879, 6.454, 7.286], [4.402, 2.863, 6.302], [0.426, 1.409, 7.13], [0.487, 0.484, 10.353], [3.821, 6.833, 6.574], [3.861, 0.31, 5.531], [6.337, 4.132, 13.275], [0.875, 9.59, 12.704], [8.003, 7.577, 6.957], [0.567, 2.962, 7.521], [3.082, 6.84, 8.052], [0.977, 2.046, 10.427], [7.867, 2.301, 7.129], [8.279, 9.181, 9.154], [9.19, 0.723, 5.389], [6.716, 6.516, 8.905], [3.444, 5.372, 5.948], [4.472, 10.071, 8.581], [1.948, 3.514, 6.947], [8.485, 9.333, 16.462], [4.336, 0.28, 10.022], [2.856, 9.693, 6.177], [0.159, 3.348, 14.249], [8.972, 4.448, 12.675], [3.513, 5.85, 9.232], [5.038, 8.682, 11.561], [7.123, 10.129, 15.99], [8.104, 3.951, 9.148], [0.556, 2.949, 9.139], [3.469, 4.04, 6.897], [2.798, 6.84, 12.709], [7.447, 10.14, 6.924], [9.014, 8.422, 13.59], [5.472, 3.995, 11.882], [3.62, 0.606, 12.516], [2.604, 5.469, 11.884], [1.203, 4.887, 12.442], [3.98, 4.497, 8.402], [5.157, 0.792, 7.755], [2.332, 5.553, 10.279], [7.135, 7.947, 10.95], [3.938, 1.383, 11.171], [7.414, 4.981, 6.861], [8.625, 7.984, 10.233], [9.961, 8.541, 10.894], [7.475, 2.875, 20.216], [3.147, 4.949, 14.562], [2.212, 7.33, 16.955], [5.642, 2.711, 20.951], [2.059, 0.278, 17.345], [8.276, 4.854, 20.186], [2.148, 8.041, 20.974], [7.376, 8.722, 19.243], [6.299, 6.276, 18.846], [0.871, 2.281, 18.875], [2.215, 9.465, 24.623], [5.598, 7.851, 20.965], [2.213, 2.781, 23.098], [6.637, 2.998, 16.484], [5.713, 8.03, 23.104], [7.348, 6.889, 20.448], [3.963, 6.627, 22.618], [2.629, 0.075, 20.408], [9.215, 9.461, 24.628], [7.463, 9.149, 22.811], [2.213, 1.405, 24.57], [9.129, 7.756, 20.905], [2.219, 2.583, 21.013], [3.965, 0.116, 24.195], [9.314, 1.934, 14.91], [10.178, 4.254, 19.547], [2.214, 6.656, 24.573], [0.464, 9.148, 22.808], [0.466, 6.628, 22.617], [8.399, 6.41, 16.994], [0.463, 3.899, 22.805], [5.714, 2.782, 23.098], [7.465, 0.114, 24.196], [2.211, 4.214, 24.624], [7.462, 6.629, 22.617], [2.737, 8.1, 14.943], [3.962, 1.378, 22.614], [7.464, 5.365, 24.197], [0.466, 1.377, 22.612], [9.214, 2.781, 23.098], [9.445, 0.502, 13.619], [5.715, 4.21, 24.627], [0.576, 5.93, 19.714], [3.963, 5.365, 24.199], [7.465, 1.377, 22.613], [3.842, 8.747, 20.204], [0.464, 5.364, 24.196], [9.214, 6.652, 24.571], [0.742, 1.088, 20.558], [3.964, 3.899, 22.81], [5.154, 10.425, 19.931], [9.214, 8.031, 23.102], [4.031, 6.513, 16.238], [3.967, 9.151, 22.806], [9.214, 1.401, 24.566], [9.511, 2.579, 20.791], [2.215, 8.031, 23.101], [3.814, 4.427, 16.318], [0.465, 0.116, 24.194], [6.226, 10.409, 17.36], [3.92, 1.657, 20.49], [9.768, 4.115, 17.716], [5.713, 9.459, 24.632], [10.295, 1.513, 16.441], [9.214, 4.212, 24.625], [7.546, 1.247, 15.758], [9.238, 7.502, 15.499], [5.147, 7.058, 13.842], [0.412, 7.868, 19.989], [5.715, 1.399, 24.565], [7.464, 3.899, 22.808], [5.711, 6.65, 24.573], [3.659, 6.704, 14.476], [6.262, 7.81, 16.515], [6.769, 8.195, 13.185], [0.556, 4.463, 16.168], [3.328, 8.104, 18.461], [7.755, 0.87, 19.565], [2.154, 1.892, 17.694], [6.523, 9.664, 14.597], [3.163, 9.068, 12.528], [6.688, 6.41, 17.172], [10.417, 10.095, 17.366], [4.821, 2.691, 16.078], [10.498, 10.017, 19.62], [0.405, 6.502, 15.64], [6.675, 10.202, 19.044], [7.854, 6.286, 14.222], [0.559, 8.068, 17.94], [0.196, 9.182, 15.28], [5.945, 4.934, 16.408], [2.196, 2.974, 16.36], [2.183, 5.343, 17.33], [3.595, 2.256, 18.566], [8.106, 3.712, 15.067], [6.911, 3.061, 18.391]]}, "structure_after_r2SCAN": {"cell_angstrom": [10.5, 10.5, 30.0], "elements": "Si Si O O O Si O Si Si O O Si O O Si O O O O O O Si O O Si Si Si Si O O O Si O O O O Si O Si O O O O O Si O O O Si O O Si O Si O O Si O O O Si O Si O O O O O Si O Si O Hf O Hf O O O O O O O O O Hf Hf Hf Hf O O O O O O O Hf Hf Hf O O O O O Hf Hf O O O O Hf O Hf O O O Hf O Hf Hf O Hf O O Hf O O O O Hf Hf Hf O Hf O O O O O Hf O Hf O O O V O Lu Lu O O V O Lu V Lu O O O V O O O O O O O O O", "tags": "110100111011100001001011010000100110001000000011011111000101111100111011111111111121212121222112112221222221222212122122121212212121112121111222111111111111111111111111", "positions_angstrom": [[-0.122, 3.814, 12.729], [5.442, 7.985, 10.197], [6.332, 1.3, 5.368], [3.901, 4.592, 11.976], [5.314, 8.679, 8.575], [4.929, 1.329, 6.222], [5.086, 2.429, 11.344], [7.512, 5.324, 9.845], [0.63, 9.533, 11.084], [9.841, 3.925, 7.095], [6.407, 4.797, 10.878], [9.95, 9.524, 13.819], [-0.01, 2.618, 11.663], [1.359, 10.039, 5.615], [8.41, 9.022, 7.562], [3.289, 8.158, 5.795], [5.456, 6.79, 6.591], [8.763, 6.343, 10.197], [3.045, 9.826, 7.808], [9.927, 9.384, 7.133], [4.595, 6.605, 10.117], [8.284, 3.799, 7.557], [2.489, 2.104, 10.676], [2.044, 8.92, 10.765], [10.483, 0.13, 6.26], [7.628, 4.68, 13.793], [7.74, 1.018, 6.142], [6.879, 6.454, 7.286], [4.402, 2.863, 6.302], [0.426, 1.409, 7.13], [0.371, 0.469, 10.369], [3.821, 6.833, 6.574], [3.861, 0.31, 5.531], [6.208, 4.088, 13.24], [0.712, 9.593, 12.776], [8.003, 7.577, 6.957], [0.567, 2.962, 7.521], [3.082, 6.84, 8.052], [0.886, 2.024, 10.44], [7.867, 2.301, 7.129], [8.279, 9.181, 9.154], [9.19, 0.723, 5.389], [6.716, 6.516, 8.905], [3.444, 5.372, 5.948], [4.472, 10.071, 8.581], [1.948, 3.514, 6.947], [8.137, 9.292, 16.444], [4.292, 0.249, 10.028], [2.856, 9.693, 6.177], [-0.046, 3.262, 14.265], [8.845, 4.437, 12.701], [3.478, 5.837, 9.233], [4.904, 8.622, 11.601], [6.79, 10.101, 15.969], [8.104, 3.951, 9.148], [0.556, 2.949, 9.139], [3.469, 4.04, 6.897], [2.664, 6.772, 12.689], [7.447, 10.14, 6.924], [8.788, 8.386, 13.59], [5.366, 3.944, 11.84], [3.541, 0.539, 12.533], [2.487, 5.404, 11.859], [1.097, 4.797, 12.421], [3.98, 4.497, 8.402], [5.157, 0.792, 7.755], [2.265, 5.54, 10.248], [7.026, 7.998, 10.928], [3.85, 1.322, 11.191], [7.414, 4.981, 6.861], [8.539, 7.986, 10.262], [9.844, 8.542, 10.972], [6.91, 2.678, 20.261], [2.985, 4.85, 14.52], [1.812, 7.262, 16.881], [5.07, 2.486, 20.973], [1.658, 0.141, 17.344], [7.731, 4.656, 20.253], [1.563, 7.817, 20.975], [6.813, 8.557, 19.249], [5.898, 6.1, 18.801], [0.346, 2.054, 18.878], [1.632, 9.206, 24.648], [5.033, 7.631, 20.985], [1.63, 2.522, 23.122], [6.315, 2.941, 16.488], [5.13, 7.771, 23.128], [6.802, 6.711, 20.473], [3.38, 6.368, 22.642], [2.061, -0.142, 20.456], [8.632, 9.202, 24.653], [6.88, 8.89, 22.835], [1.63, 1.146, 24.595], [8.591, 7.545, 20.898], [1.643, 2.353, 21.038], [3.382, -0.143, 24.22], [9.039, 1.876, 14.897], [9.603, 4.077, 19.603], [1.631, 6.396, 24.598], [-0.119, 8.89, 22.832], [-0.117, 6.369, 22.641], [8.064, 6.376, 16.988], [-0.12, 3.64, 22.83], [5.13, 2.523, 23.122], [6.882, -0.144, 24.221], [1.628, 3.955, 24.649], [6.879, 6.37, 22.642], [2.472, 8.014, 14.906], [3.379, 1.119, 22.638], [6.881, 5.106, 24.221], [-0.117, 1.118, 22.637], [8.631, 2.522, 23.122], [9.219, 0.445, 13.623], [5.132, 3.951, 24.651], [0.031, 5.736, 19.701], [3.38, 5.106, 24.223], [6.882, 1.118, 22.638], [3.275, 8.549, 20.25], [-0.119, 5.106, 24.22], [8.631, 6.393, 24.595], [0.172, 0.892, 20.586], [3.381, 3.64, 22.834], [4.576, 10.219, 19.881], [8.631, 7.772, 23.126], [3.677, 6.416, 16.282], [3.384, 8.892, 22.831], [8.631, 1.142, 24.591], [8.954, 2.355, 20.817], [1.632, 7.772, 23.125], [3.448, 4.334, 16.334], [-0.118, -0.143, 24.218], [5.851, 10.344, 17.31], [3.353, 1.433, 20.515], [9.262, 3.97, 17.758], [5.13, 9.2, 24.656], [9.991, 1.44, 16.435], [8.631, 3.953, 24.649], [7.236, 1.207, 15.715], [8.955, 7.449, 15.508], [4.941, 7.008, 13.924], [-0.132, 7.672, 19.938], [5.132, 1.14, 24.59], [6.881, 3.64, 22.832], [5.128, 6.391, 24.597], [3.438, 6.615, 14.497], [5.868, 7.735, 16.552], [6.558, 8.139, 13.177], [0.116, 4.375, 16.259], [2.825, 7.971, 18.476], [7.167, 0.681, 19.652], [1.658, 1.764, 17.697], [6.204, 9.593, 14.583], [3.024, 9.012, 12.623], [6.345, 6.328, 17.15], [10.026, 10.001, 17.4], [4.489, 2.611, 16.153], [9.972, 9.819, 19.611], [0.07, 6.38, 15.555], [6.122, 10.036, 19.022], [7.624, 6.248, 14.216], [0.086, 7.916, 17.866], [-0.073, 9.109, 15.32], [5.634, 4.863, 16.346], [1.803, 2.926, 16.42], [1.768, 5.297, 17.295], [3.059, 2.113, 18.625], [7.904, 3.688, 15.089], [6.474, 2.904, 18.405]]}, "run_times": ["melt and quench of 2 cells with the learned potential PET-MAD, 64 runs (168 atoms): 2,407 to 5,410 s each on 4 vCPUs (AMD EPYC, Intel Xeon).", "r²SCAN relaxation, 128 runs (168 atoms): 108 to 1,601 s each on 16 vCPUs (AMD EPYC, Intel Xeon).", "HSE06 single point, 4 runs (168 atoms): 664 to 1,218 s each on 16 vCPUs (AMD EPYC, Intel Xeon)."]}